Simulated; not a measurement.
{"material": "PdIn on AlGaAs₂(001)", "family": "semiconductors under one contact", "design": {"semiconductor": "AlGaAs2", "face": "(001)", "contact": "PdIn"}, "name": "PdIn on AlGaAs₂(001)", "semiconductor": "AlGaAs2", "semiconductor_face": "(001)", "contact": "PdIn", "contact_structure": "CsCl type", "contact_space_group": "Pm-3m", "spin": "none, so any magnetic order is left out", "terminating_element": null, "segregated_element": null, "method": "Periodic cells of alternating semiconductor and contact, each with two interfaces and its own orientation of the contact, which takes the strain. The learned potential PET-MAD chose each cell's endings and arrangement. Our DFT code then relaxed all but the semiconductor's middle in r²SCAN (PAW, 480 eV). A barrier joins r²SCAN's Fermi level to the bulk's HSE06 band edges through the electrostatic potential in that middle, with spin–orbit coupling in the valence edge. It and the interface energy are means of the cell's two interfaces. The interface energy is against the bulk semiconductor and the strained contact, whose strain energy is the learned potential's, at the chemical potentials given, which are in the middle of any range that is left free, and against the pure element for any added atoms. That with no reservoir has each cell at the potentials that favour it least, of those that the two crystals allow with the difference between the two mixed elements held as given. A relaxation has settled once its forces are under 0.12 eV/Å and the next step promises under 0.03 eV, or once they are under 0.35 eV/Å and two steps have gained under 0.03 eV.", "check_against_measurements": {"summary": "The calculated electron barriers were compared with 84 published values, for cleanly laid metals and a few silicides on 16 semiconductors, and their difference between two semiconductors under one contact was 0.42 eV off (root mean square), or 0.38 eV without two partly finished cases. Diamond, SiC, GaN and ZnO were then set aside, as their barriers had been 0.6 to 1.2 eV off in separate checks of changing the contact, and on the other eleven it was 0.30 eV off, against 0.58 eV for predicting none, with barriers that were 0.16 eV too low on average, and nearly 0.4 eV on ZnS, ZnTe and CdTe. The difference between two contacts on one III–V crystal was worse than predicting none, and so was that between two nitrides or other such compounds on Si or Ge. On Ge, counting a later comparison, six of the seven contacts that were calculated under 0.35 eV measure 0.49 to 0.60. The ordered alloys, InAs, GaSb, AlSb, AlP, BP, BAs, BeTe, CdSe, the polar faces of CdS, compound contacts on any of these but Si and Ge, hole barriers, interface energies and the effect of changing the face are unchecked.", "properties": {"electron barrier": {"bar": "missed, with an error in a change of 0.42 eV, against a bar of 0.40 and 1.50 for predicting no change, once two partly finished cases are counted", "least_change_taken_as_resolved": "0.45 eV"}}, "failed": {"a barrier's change between two contacts on one III–V crystal": "an error in a change of 0.22 eV, against a bar of 0.40 and 0.17 for predicting no change", "a barrier's change between two nitrides or other such compounds on Si or Ge": "an error in a change of 0.36 eV, against a bar of 0.40 and 0.26 for predicting no change"}}, "notes": ["arsenic's chemical potential is against its layers as r²SCAN relaxed them, which lie much further apart than in grey arsenic", "every interface is clean and at 0 K; the search lets the outer 3 to 4 Å of each crystal mix, which for a reactive metal can take up most or all of the contact, as that may be only 11 Å thick", "the search is short and can miss the lowest arrangement, and the barriers have no image lowering or band bending", "the k-mesh is shifted to leave out the zone's centre, so states at a band's very edge aren't sampled; a negative barrier means that the Fermi level lies in the band, and its size is rough", "VASP supplied the band edges' small steps from the k-mesh to the true extrema, and the spin–orbit shift", "the two mixed elements' chemical potentials differ as the energies of formation of AlAs and GaAs do, or as nearly as the contact allows", "AlGaAs₂ is an ordered crystal, which stands for the alloy with equal parts", "a parent compound's calculated gap is 0.2 to 0.4 eV too narrow, so this crystal's is probably narrower than the real alloy's"], "caution": "Some of these results are doubtful; see the notes after them.", "electron_barrier_eV": 0.97, "hole_barrier_eV": 0.77, "hse06_band_gap_eV": 1.74, "interface_energy_J_per_m2": 0.9, "interface_energy_with_no_reservoir_J_per_m2": 1.3, "values_are": "means over the cells", "cells_without_a_result": 0, "barrier_standard_error_eV": 0.07, "barrier_standard_error_is": "from the 0.14 eV by which such a contact's cells usually scatter", "chemical_potentials_against_the_elements_eV": {"Al": -0.79, "Ga": -0.45, "As": -0.45, "Pd": -0.57, "In": -0.57}, "cells": [{"contact_face": "(111)", "contact_strains_percent": [4.3, 0.3], "area_angstrom2": 96.7, "formula": "Al24As42Ga23In30Pd35", "electron_barrier_eV": 0.97, "hole_barrier_eV": 0.77, "interface_energy_J_per_m2": 0.85, "rough_electron_barriers_at_the_semiconductors_upper_and_lower_faces_from_the_field_in_its_middle_eV": [1.09, 0.85], "k_mesh": [4, 2, 1], "largest_force_eV_per_angstrom": 0.059, "relaxation_settled": true, "thickest_mixed_layer_angstrom": 0.0, "contact_atoms": 65, "contact_atoms_over_3.6_angstrom_from_the_semiconductors": 35, "structure_from_the_learned_potential": {"lattice_angstrom": [[-8.029, 0.0, 0.0], [-4.015, -12.044, 0.0], [-3.803, -2.435, 32.903]], "species": ["In", "In", "In", "In", "In", "Pd", "Pd", "Pd", "Pd", "In", "In", "In", "In", "In", "Pd", "Pd", "Pd", "Pd", "Pd", "Pd", "Al", "Al", "Al", "Al", "Al", "Al", "As", "As", "As", "As", "As", "As", "Ga", "Ga", "Ga", "Ga", "Ga", "Ga", "As", "As", "As", "As", "As", "As", "Al", "Al", "Al", "Al", "Al", "Al", "As", "As", "As", "As", "As", "As", "Ga", "Ga", "Ga", "Ga", "Ga", "Ga", "As", "As", "As", "As", "As", "As", "Al", "Al", "Al", "Al", "Al", "Al", "As", "As", "As", "As", "As", "As", "Ga", "Ga", "Ga", "Ga", "Ga", "Ga", "As", "As", "As", "As", "As", "As", "Al", "Al", "Al", "Al", "Al", "Al", "As", "As", "As", "As", "As", "As", "Ga", "Ga", "Ga", "Ga", "Ga", "Pd", "Pd", "Pd", "Pd", "Pd", "In", "In", "In", "In", "In", "Pd", "Pd", "Pd", "Pd", "Pd", "In", "In", "In", "In", "In", "Pd", "Pd", "Pd", "Pd", "Pd", "In", "In", "In", "In", "In", "Pd", "Pd", "Pd", "Pd", "Pd", "In", "In", "In", "In", "In", "Pd", "Pd", "Pd", "Pd", "Pd"], "cartesian_positions_angstrom": [[-4.492, -0.854, -13.82], [-8.507, -3.181, -13.827], [-4.525, -10.398, -13.805], [-4.546, -5.656, -13.836], [-8.467, -8.032, -13.795], [-9.813, -5.608, -12.7], [-9.783, -10.488, -12.634], [-5.766, -3.193, -12.46], [-1.755, -0.836, -12.466], [-3.097, -3.297, -11.955], [-7.158, -5.546, -12.02], [-7.118, -0.741, -11.968], [-7.147, -10.537, -11.965], [-3.271, -8.034, -11.957], [-5.978, -8.039, -11.714], [-4.389, -0.861, -11.121], [-4.388, -10.505, -11.115], [-8.409, -3.185, -11.131], [-4.397, -5.569, -11.136], [-8.74, -8.012, -11.127], [-9.92, -5.953, -10.2], [-9.924, -10.058, -10.164], [-5.982, -2.55, -10.065], [-1.959, -1.476, -10.067], [-6.019, -6.706, -9.586], [-6.01, -9.341, -9.572], [-3.98, -1.932, -8.606], [-7.994, -2.079, -8.604], [-3.869, -5.949, -8.571], [-3.869, -10.106, -8.553], [-8.088, -6.012, -8.494], [-8.081, -10.046, -8.482], [-4.005, -8.02, -7.151], [-3.982, -3.976, -7.122], [-7.992, -0.037, -7.111], [-8.05, -4.012, -7.074], [-4.03, -0.002, -7.071], [-8.106, -8.026, -7.061], [-10.083, -8.029, -5.646], [-2.01, -4.004, -5.661], [-6.028, -8.027, -5.71], [-6.006, -4.0, -5.7], [-10.034, -12.055, -5.657], [-6.003, -12.06, -5.696], [-10.037, -10.037, -4.256], [-2.007, -6.022, -4.256], [-6.022, -10.037, -4.256], [-6.022, -6.022, -4.256], [-6.022, -2.007, -4.256], [-2.007, -2.007, -4.256], [-8.029, -10.037, -2.844], [-8.029, -6.022, -2.844], [-4.015, -10.037, -2.844], [-4.015, -6.022, -2.844], [-4.015, -2.007, -2.844], [-8.029, -2.007, -2.844], [-8.029, -8.029, -1.422], [-8.029, -4.015, -1.422], [-4.015, -8.029, -1.422], [-4.015, -4.015, -1.422], [-8.029, -12.044, -1.422], [0.0, 0.0, -1.422], [-10.037, -8.029, 0.0], [-2.007, -4.015, 0.0], [-6.022, -8.029, 0.0], [-6.022, -4.015, 0.0], [-10.037, -12.044, 0.0], [-6.022, -12.044, 0.0], [-10.037, -10.037, 1.411], [-2.007, -6.022, 1.411], [-6.022, -10.037, 1.411], [-6.022, -6.022, 1.411], [-6.022, -2.007, 1.411], [-2.007, -2.007, 1.411], [-8.029, -10.037, 2.822], [-8.029, -6.022, 2.822], [-4.015, -10.037, 2.822], [-4.015, -6.022, 2.822], [-4.015, -2.007, 2.822], [-8.029, -2.007, 2.822], [-8.029, -8.029, 4.245], [-8.029, -4.015, 4.245], [-4.015, -8.029, 4.245], [-4.015, -4.015, 4.245], [-8.029, -12.044, 4.245], [0.0, 0.0, 4.245], [-10.063, -8.035, 5.675], [-2.014, -3.932, 5.707], [-5.986, -8.035, 5.592], [-6.026, -4.075, 5.695], [-10.042, -12.134, 5.706], [-6.026, -11.993, 5.694], [-6.007, -9.947, 7.059], [-6.007, -6.123, 7.061], [-10.024, -10.097, 7.054], [-10.027, -5.972, 7.054], [-2.027, -1.895, 7.166], [-6.04, -2.128, 7.166], [-8.046, -9.57, 8.411], [-8.049, -6.5, 8.411], [-4.0, -10.103, 8.51], [-4.001, -5.978, 8.515], [-4.061, -1.806, 8.611], [-8.076, -2.222, 8.609], [-3.225, -8.041, 9.676], [-7.273, -0.302, 9.888], [-3.254, -3.718, 9.894], [-7.203, -5.028, 10.077], [-7.206, -11.033, 10.085], [-8.773, -8.036, 10.428], [-4.845, -0.717, 10.808], [-8.86, -3.306, 10.806], [-4.824, -5.507, 10.891], [-4.824, -10.553, 10.894], [-6.005, -8.032, 11.484], [-1.889, -5.714, 11.685], [-9.916, -10.359, 11.692], [-1.953, -0.938, 11.732], [-5.961, -3.086, 11.749], [-3.298, -8.036, 12.163], [-7.32, -0.738, 12.421], [-3.298, -3.286, 12.437], [-7.276, -5.729, 12.541], [-7.273, -10.334, 12.548], [-8.572, -8.036, 13.471], [-4.468, -0.795, 13.567], [-8.482, -3.241, 13.558], [-4.49, -5.67, 13.57], [-4.489, -10.41, 13.574], [-9.726, -5.639, 14.557], [-5.682, -3.252, 14.6], [-1.667, -0.804, 14.566], [-9.732, -10.442, 14.57], [-5.873, -8.04, 14.422], [-3.023, -3.225, 15.34], [-7.037, -0.82, 15.331], [-7.06, -10.46, 15.377], [-3.118, -8.048, 15.254], [-7.063, -5.634, 15.381], [-8.456, -8.046, 16.291], [-4.312, -5.644, 16.325], [-8.342, -3.195, 16.317], [-4.359, -0.843, 16.336], [-4.31, -10.474, 16.334], [-9.697, -5.632, 17.342], [-5.679, -3.253, 17.366], [-1.658, -0.812, 17.326], [-9.673, -10.466, 17.366], [-5.701, -8.059, 17.228], [-6.934, -10.436, 18.132], [-3.031, -8.055, 18.042], [-7.016, -5.726, 18.133], [-2.99, -3.174, 18.105], [-7.012, -0.84, 18.112]]}, "structure_relaxed_in_r2scan": {"lattice_angstrom": [[-8.029, 0.0, 0.0], [-4.015, -12.044, 0.0], [-4.069, -2.271, 32.901]], "species": ["In", "In", "In", "In", "In", "Pd", "Pd", "Pd", "Pd", "In", "In", "In", "In", "In", "Pd", "Pd", "Pd", "Pd", "Pd", "Pd", "Al", "Al", "Al", "Al", "Al", "Al", "As", "As", "As", "As", "As", "As", "Ga", "Ga", "Ga", "Ga", "Ga", "Ga", "As", "As", "As", "As", "As", "As", "Al", "Al", "Al", "Al", "Al", "Al", "As", "As", "As", "As", "As", "As", "Ga", "Ga", "Ga", "Ga", "Ga", "Ga", "As", "As", "As", "As", "As", "As", "Al", "Al", "Al", "Al", "Al", "Al", "As", "As", "As", "As", "As", "As", "Ga", "Ga", "Ga", "Ga", "Ga", "Ga", "As", "As", "As", "As", "As", "As", "Al", "Al", "Al", "Al", "Al", "Al", "As", "As", "As", "As", "As", "As", "Ga", "Ga", "Ga", "Ga", "Ga", "Pd", "Pd", "Pd", "Pd", "Pd", "In", "In", "In", "In", "In", "Pd", "Pd", "Pd", "Pd", "Pd", "In", "In", "In", "In", "In", "Pd", "Pd", "Pd", "Pd", "Pd", "In", "In", "In", "In", "In", "Pd", "Pd", "Pd", "Pd", "Pd", "In", "In", "In", "In", "In", "Pd", "Pd", "Pd", "Pd", "Pd"], "cartesian_positions_angstrom": [[-4.357, -0.924, -13.804], [-8.365, -3.266, -13.806], [-4.398, -10.504, -13.801], [-4.424, -5.757, -13.824], [-8.278, -8.1, -13.765], [-9.786, -5.558, -12.736], [-9.747, -10.427, -12.692], [-5.79, -3.13, -12.46], [-1.749, -0.849, -12.475], [-3.093, -3.306, -11.98], [-7.118, -5.548, -12.034], [-7.078, -0.7, -11.981], [-7.102, -10.536, -11.973], [-3.295, -8.032, -11.972], [-6.019, -8.034, -11.689], [-4.383, -0.817, -11.102], [-4.376, -10.493, -11.114], [-8.419, -3.203, -11.1], [-4.418, -5.552, -11.133], [-8.793, -7.977, -11.144], [-9.931, -5.935, -10.212], [-9.897, -10.054, -10.187], [-5.99, -2.5, -10.048], [-1.983, -1.51, -10.058], [-6.036, -6.698, -9.564], [-6.003, -9.34, -9.553], [-4.0, -1.928, -8.581], [-8.016, -2.082, -8.592], [-3.864, -5.917, -8.578], [-3.839, -10.13, -8.566], [-8.112, -6.008, -8.48], [-8.081, -10.036, -8.468], [-4.026, -8.021, -7.207], [-3.984, -3.969, -7.113], [-7.994, -0.042, -7.113], [-8.063, -4.017, -7.064], [-4.041, 0.008, -7.062], [-8.134, -8.02, -7.047], [-10.12, -8.028, -5.647], [-2.019, -4.004, -5.647], [-6.034, -8.026, -5.718], [-6.012, -4.0, -5.697], [-10.044, -12.055, -5.648], [-6.006, -12.058, -5.696], [-10.037, -10.037, -4.256], [-2.007, -6.022, -4.256], [-6.022, -10.037, -4.256], [-6.022, -6.022, -4.256], [-6.022, -2.007, -4.256], [-2.007, -2.007, -4.256], [-8.029, -10.037, -2.844], [-8.029, -6.022, -2.844], [-4.015, -10.037, -2.844], [-4.015, -6.022, -2.844], [-4.015, -2.007, -2.844], [-8.029, -2.007, -2.844], [-8.029, -8.029, -1.422], [-8.029, -4.015, -1.422], [-4.015, -8.029, -1.422], [-4.015, -4.015, -1.422], [-8.029, -12.044, -1.422], [0.0, 0.0, -1.422], [-10.037, -8.029, 0.0], [-2.007, -4.015, 0.0], [-6.022, -8.029, 0.0], [-6.022, -4.015, 0.0], [-10.037, -12.044, 0.0], [-6.022, -12.044, 0.0], [-10.037, -10.037, 1.411], [-2.007, -6.022, 1.411], [-6.022, -10.037, 1.411], [-6.022, -6.022, 1.411], [-6.022, -2.007, 1.411], [-2.007, -2.007, 1.411], [-8.029, -10.037, 2.822], [-8.029, -6.022, 2.822], [-4.015, -10.037, 2.822], [-4.015, -6.022, 2.822], [-4.015, -2.007, 2.822], [-8.029, -2.007, 2.822], [-8.029, -8.029, 4.245], [-8.029, -4.015, 4.245], [-4.015, -8.029, 4.245], [-4.015, -4.015, 4.245], [-8.029, -12.044, 4.245], [0.0, 0.0, 4.245], [-10.05, -8.028, 5.683], [-2.008, -3.915, 5.69], [-5.991, -8.031, 5.581], [-6.021, -4.078, 5.674], [-10.035, -12.141, 5.694], [-6.022, -11.981, 5.678], [-5.999, -9.936, 7.06], [-6.0, -6.124, 7.054], [-10.006, -10.109, 7.058], [-10.019, -5.942, 7.058], [-1.993, -1.879, 7.162], [-6.013, -2.14, 7.16], [-8.02, -9.665, 8.432], [-8.027, -6.386, 8.409], [-3.984, -10.075, 8.49], [-3.994, -6.004, 8.497], [-4.015, -1.842, 8.59], [-8.028, -2.189, 8.598], [-3.234, -8.04, 9.712], [-7.253, -0.298, 9.914], [-3.253, -3.716, 9.933], [-7.173, -5.013, 10.116], [-7.166, -11.066, 10.119], [-8.739, -8.023, 10.339], [-4.782, -0.769, 10.82], [-8.81, -3.28, 10.831], [-4.775, -5.517, 10.896], [-4.756, -10.545, 10.898], [-6.013, -8.053, 11.554], [-1.862, -5.727, 11.677], [-9.859, -10.331, 11.67], [-1.907, -0.928, 11.798], [-5.952, -3.102, 11.83], [-3.268, -8.023, 12.221], [-7.256, -0.687, 12.453], [-3.266, -3.28, 12.476], [-7.258, -5.726, 12.572], [-7.206, -10.437, 12.598], [-8.562, -8.064, 13.444], [-4.508, -0.807, 13.572], [-8.517, -3.249, 13.572], [-4.518, -5.684, 13.571], [-4.503, -10.398, 13.588], [-9.818, -5.693, 14.558], [-5.745, -3.273, 14.669], [-1.789, -0.796, 14.624], [-9.81, -10.435, 14.543], [-5.933, -8.041, 14.566], [-3.072, -3.24, 15.337], [-7.119, -0.815, 15.301], [-7.12, -10.457, 15.382], [-3.17, -8.058, 15.221], [-7.13, -5.634, 15.37], [-8.517, -8.078, 16.305], [-4.374, -5.673, 16.324], [-8.384, -3.179, 16.319], [-4.447, -0.813, 16.339], [-4.4, -10.447, 16.37], [-9.749, -5.629, 17.352], [-5.737, -3.218, 17.406], [-1.748, -0.813, 17.361], [-9.758, -10.446, 17.347], [-5.787, -8.038, 17.315], [-7.02, -10.463, 18.131], [-3.08, -8.03, 17.991], [-7.054, -5.656, 18.104], [-3.02, -3.258, 18.086], [-7.078, -0.812, 18.068]]}}, {"contact_face": "(110)", "contact_strains_percent": [6.4, 0.3], "area_angstrom2": 96.7, "formula": "Al24As54Ga24In35Pd35", "electron_barrier_eV": 0.96, "hole_barrier_eV": 0.78, "interface_energy_J_per_m2": 0.88, "rough_electron_barriers_at_the_semiconductors_upper_and_lower_faces_from_the_field_in_its_middle_eV": [0.9, 1.01], "k_mesh": [6, 2, 1], "largest_force_eV_per_angstrom": 0.063, "relaxation_settled": true, "thickest_mixed_layer_angstrom": 0.0, "contact_atoms": 70, "contact_atoms_over_3.6_angstrom_from_the_semiconductors": 48, "structure_from_the_learned_potential": {"lattice_angstrom": [[4.015, 4.015, 0.0], [-12.044, 12.044, 0.0], [-3.088, -0.651, 37.608]], "species": ["Pd", "In", "In", "In", "In", "In", "Pd", "Pd", "Pd", "In", "Pd", "Pd", "Pd", "Pd", "Pd", "Pd", "In", "In", "In", "In", "Pd", "Pd", "In", "As", "As", "As", "As", "As", "As", "Al", "Al", "Al", "Al", "Al", "Al", "As", "As", "As", "As", "As", "As", "Ga", "Ga", "Ga", "Ga", "Ga", "Ga", "As", "As", "As", "As", "As", "As", "Al", "Al", "Al", "Al", "Al", "Al", "As", "As", "As", "As", "As", "As", "Ga", "Ga", "Ga", "Ga", "Ga", "Ga", "As", "As", "As", "As", "As", "As", "Al", "Al", "Al", "Al", "Al", "Al", "As", "As", "As", "As", "As", "As", "Ga", "Ga", "Ga", "Ga", "Ga", "Ga", "As", "As", "As", "As", "As", "As", "Al", "Al", "Al", "Al", "Al", "Al", "As", "As", "As", "As", "As", "As", "Ga", "Ga", "Ga", "Ga", "Ga", "Ga", "As", "As", "As", "As", "As", "As", "In", "In", "In", "Pd", "Pd", "In", "In", "In", "Pd", "Pd", "Pd", "Pd", "Pd", "Pd", "Pd", "Pd", "Pd", "In", "In", "In", "In", "In", "In", "Pd", "Pd", "Pd", "Pd", "Pd", "Pd", "In", "In", "In", "In", "In", "In", "Pd", "Pd", "Pd", "Pd", "Pd", "Pd", "In", "In", "In", "In", "In", "In"], "cartesian_positions_angstrom": [[0.109, 1.799, -15.763], [-10.704, 11.252, -15.453], [-4.538, 5.121, -15.489], [-1.373, 4.128, -15.415], [-4.172, 9.788, -15.257], [-7.456, 10.243, -15.169], [-2.676, 7.307, -15.432], [0.314, 6.401, -15.496], [-5.666, 12.397, -15.316], [1.939, 4.13, -15.324], [-5.985, 7.666, -15.346], [-8.96, 13.69, -15.323], [-9.417, 10.349, -13.271], [-2.191, 9.575, -13.382], [-2.656, 5.338, -13.415], [-1.645, 2.064, -13.439], [1.126, 1.893, -13.294], [-7.774, 12.612, -13.141], [-4.168, 7.568, -13.052], [-7.938, 7.931, -13.071], [-8.156, 15.426, -13.04], [0.071, 4.43, -12.942], [-0.231, 7.153, -12.946], [2.04, 4.021, -11.454], [-10.198, 11.951, -11.458], [-1.827, 4.044, -11.406], [-2.071, 8.066, -11.267], [-5.966, 12.026, -11.312], [-6.021, 8.075, -11.255], [-1.983, 2.012, -10.006], [-10.042, 14.033, -10.006], [-2.035, 6.006, -9.922], [-6.012, 14.025, -9.916], [-6.022, 6.072, -9.861], [-6.02, 10.067, -9.862], [0.007, 1.996, -8.567], [0.023, 6.034, -8.57], [-8.054, 14.036, -8.556], [-4.007, 6.013, -8.483], [-4.015, 10.047, -8.47], [-8.04, 10.069, -8.492], [0.015, 4.019, -7.135], [4.001, 4.009, -7.122], [0.019, 8.011, -7.088], [-4.001, 8.031, -7.067], [-8.048, 12.065, -7.076], [-8.036, 8.049, -7.07], [-6.032, 12.05, -5.661], [-10.059, 12.045, -5.673], [-1.989, 8.025, -5.662], [-6.019, 8.031, -5.661], [2.005, 4.015, -5.683], [-1.983, 4.012, -5.679], [-6.022, 10.037, -4.256], [-10.037, 10.037, -4.256], [-2.007, 6.022, -4.256], [-6.022, 6.022, -4.256], [2.007, 2.007, -4.256], [-2.007, 2.007, -4.256], [-4.015, 10.037, -2.844], [-8.029, 10.037, -2.844], [0.0, 6.022, -2.844], [-4.015, 6.022, -2.844], [-8.029, 14.051, -2.844], [0.0, 2.007, -2.844], [-8.029, 8.029, -1.422], [-8.029, 12.044, -1.422], [-4.015, 4.015, -1.422], [-4.015, 8.029, -1.422], [0.0, 0.0, -1.422], [0.0, 4.015, -1.422], [-6.022, 12.044, 0.0], [-10.037, 12.044, 0.0], [-2.007, 8.029, 0.0], [-6.022, 8.029, 0.0], [2.007, 4.015, 0.0], [-2.007, 4.015, 0.0], [-6.022, 10.037, 1.411], [-10.037, 10.037, 1.411], [-2.007, 6.022, 1.411], [-6.022, 6.022, 1.411], [2.007, 2.007, 1.411], [-2.007, 2.007, 1.411], [-4.015, 10.037, 2.822], [-8.029, 10.037, 2.822], [0.0, 6.022, 2.822], [-4.015, 6.022, 2.822], [-8.029, 14.051, 2.822], [0.0, 2.007, 2.822], [-8.029, 8.029, 4.245], [-8.029, 12.044, 4.245], [-4.015, 4.015, 4.245], [-4.015, 8.029, 4.245], [0.0, 0.0, 4.245], [0.0, 4.015, 4.245], [-6.03, 12.042, 5.672], [-10.04, 12.048, 5.696], [-2.006, 8.017, 5.661], [-6.029, 8.011, 5.663], [2.018, 4.02, 5.687], [-1.997, 4.022, 5.672], [-6.066, 10.019, 7.052], [-2.019, 10.013, 7.059], [-1.994, 6.028, 7.079], [-1.956, 2.026, 7.084], [-10.033, 14.065, 7.115], [-6.048, 14.041, 7.096], [-4.054, 9.991, 8.441], [0.043, 6.064, 8.474], [-4.025, 6.008, 8.472], [-8.05, 9.984, 8.504], [0.018, 2.085, 8.571], [-8.035, 14.019, 8.558], [-4.089, 8.013, 9.864], [-3.936, 4.026, 9.908], [-4.08, 11.957, 9.886], [0.017, 0.024, 9.918], [0.06, 4.155, 9.985], [-8.065, 11.955, 9.967], [-2.03, 7.954, 11.29], [-6.071, 7.611, 11.348], [-1.984, 4.364, 11.434], [2.091, 4.187, 11.431], [-10.063, 12.032, 11.417], [-6.044, 11.827, 11.356], [-9.934, 14.138, 13.083], [-6.439, 13.87, 13.005], [-1.266, 2.343, 13.044], [-5.703, 5.76, 12.974], [-2.486, 6.185, 13.07], [-7.256, 9.135, 13.247], [-4.112, 8.501, 13.338], [-0.133, 7.602, 13.545], [-8.343, 11.693, 13.496], [0.494, 4.732, 13.506], [-5.25, 10.991, 13.576], [-8.054, 14.012, 15.19], [0.346, 2.329, 15.224], [-8.895, 9.45, 15.441], [-2.214, 8.072, 15.436], [-2.717, 2.621, 15.563], [-5.66, 8.91, 15.657], [-4.293, 6.177, 15.364], [2.476, 4.224, 15.445], [-3.468, 10.787, 15.556], [-1.19, 5.076, 15.513], [-10.163, 12.003, 15.486], [-6.868, 11.435, 15.726], [-8.696, 11.62, 17.913], [-5.182, 10.925, 17.915], [0.198, -0.01, 17.623], [-2.71, 5.911, 17.639], [0.907, 4.746, 17.721], [-5.821, 6.186, 17.656], [-6.551, 13.588, 17.776], [-7.324, 9.044, 17.87], [2.098, 2.145, 17.762], [-0.408, 7.641, 17.533], [-1.119, 2.826, 17.7], [-3.932, 8.393, 17.777], [-8.989, 9.423, 20.182], [-5.564, 8.84, 20.112], [-8.187, 13.859, 19.985], [-2.861, 3.436, 19.879], [0.442, 2.89, 19.98], [-2.045, 7.925, 19.847], [-6.909, 11.361, 20.118], [-3.435, 10.762, 19.994], [-10.378, 12.021, 20.125], [-0.884, 5.4, 19.784], [2.682, 4.679, 19.838], [-4.262, 6.044, 19.924]]}, "structure_relaxed_in_r2scan": {"lattice_angstrom": [[4.015, 4.015, 0.0], [-12.044, 12.044, 0.0], [-3.006, -0.807, 37.66]], "species": ["Pd", "In", "In", "In", "In", "In", "Pd", "Pd", "Pd", "In", "Pd", "Pd", "Pd", "Pd", "Pd", "Pd", "In", "In", "In", "In", "Pd", "Pd", "In", "As", "As", "As", "As", "As", "As", "Al", "Al", "Al", "Al", "Al", "Al", "As", "As", "As", "As", "As", "As", "Ga", "Ga", "Ga", "Ga", "Ga", "Ga", "As", "As", "As", "As", "As", "As", "Al", "Al", "Al", "Al", "Al", "Al", "As", "As", "As", "As", "As", "As", "Ga", "Ga", "Ga", "Ga", "Ga", "Ga", "As", "As", "As", "As", "As", "As", "Al", "Al", "Al", "Al", "Al", "Al", "As", "As", "As", "As", "As", "As", "Ga", "Ga", "Ga", "Ga", "Ga", "Ga", "As", "As", "As", "As", "As", "As", "Al", "Al", "Al", "Al", "Al", "Al", "As", "As", "As", "As", "As", "As", "Ga", "Ga", "Ga", "Ga", "Ga", "Ga", "As", "As", "As", "As", "As", "As", "In", "In", "In", "Pd", "Pd", "In", "In", "In", "Pd", "Pd", "Pd", "Pd", "Pd", "Pd", "Pd", "Pd", "Pd", "In", "In", "In", "In", "In", "In", "Pd", "Pd", "Pd", "Pd", "Pd", "Pd", "In", "In", "In", "In", "In", "In", "Pd", "Pd", "Pd", "Pd", "Pd", "Pd", "In", "In", "In", "In", "In", "In"], "cartesian_positions_angstrom": [[0.048, 1.958, -15.775], [-10.772, 11.296, -15.47], [-4.664, 5.1, -15.392], [-1.42, 4.258, -15.401], [-4.249, 9.779, -15.292], [-7.482, 10.269, -15.244], [-2.675, 7.096, -15.486], [0.363, 6.455, -15.502], [-5.696, 12.452, -15.363], [1.921, 4.155, -15.316], [-6.126, 7.662, -15.384], [-8.966, 13.671, -15.362], [-9.372, 10.427, -13.336], [-2.393, 9.628, -13.395], [-2.756, 5.262, -13.355], [-1.637, 1.997, -13.382], [1.14, 1.849, -13.308], [-7.71, 12.597, -13.151], [-4.183, 7.551, -13.091], [-7.967, 7.982, -13.068], [-8.122, 15.38, -13.015], [0.041, 4.365, -12.988], [-0.242, 7.064, -12.906], [2.042, 4.035, -11.466], [-10.136, 11.944, -11.42], [-1.835, 4.044, -11.362], [-2.062, 8.04, -11.275], [-5.955, 12.036, -11.275], [-6.012, 8.045, -11.266], [-1.978, 2.004, -9.982], [-10.009, 14.035, -10.013], [-2.03, 6.016, -9.91], [-6.008, 14.021, -9.889], [-5.992, 6.042, -9.879], [-5.999, 10.044, -9.877], [0.031, 2.0, -8.563], [0.024, 6.03, -8.545], [-8.042, 14.04, -8.526], [-3.999, 6.005, -8.466], [-3.992, 10.036, -8.477], [-8.018, 10.055, -8.484], [0.022, 4.012, -7.127], [4.012, 4.019, -7.116], [0.024, 8.006, -7.077], [-3.995, 8.027, -7.069], [-8.036, 12.055, -7.073], [-8.024, 8.036, -7.075], [-6.022, 12.048, -5.662], [-10.05, 12.044, -5.669], [-1.987, 8.025, -5.658], [-6.014, 8.031, -5.66], [2.013, 4.016, -5.679], [-1.977, 4.011, -5.674], [-6.022, 10.037, -4.256], [-10.037, 10.037, -4.256], [-2.007, 6.022, -4.256], [-6.022, 6.022, -4.256], [2.007, 2.007, -4.256], [-2.007, 2.007, -4.256], [-4.015, 10.037, -2.844], [-8.029, 10.037, -2.844], [0.0, 6.022, -2.844], [-4.015, 6.022, -2.844], [-8.029, 14.051, -2.844], [0.0, 2.007, -2.844], [-8.029, 8.029, -1.422], [-8.029, 12.044, -1.422], [-4.015, 4.015, -1.422], [-4.015, 8.029, -1.422], [0.0, 0.0, -1.422], [0.0, 4.015, -1.422], [-6.022, 12.044, 0.0], [-10.037, 12.044, 0.0], [-2.007, 8.029, 0.0], [-6.022, 8.029, 0.0], [2.007, 4.015, 0.0], [-2.007, 4.015, 0.0], [-6.022, 10.037, 1.411], [-10.037, 10.037, 1.411], [-2.007, 6.022, 1.411], [-6.022, 6.022, 1.411], [2.007, 2.007, 1.411], [-2.007, 2.007, 1.411], [-4.015, 10.037, 2.822], [-8.029, 10.037, 2.822], [0.0, 6.022, 2.822], [-4.015, 6.022, 2.822], [-8.029, 14.051, 2.822], [0.0, 2.007, 2.822], [-8.029, 8.029, 4.245], [-8.029, 12.044, 4.245], [-4.015, 4.015, 4.245], [-4.015, 8.029, 4.245], [0.0, 0.0, 4.245], [0.0, 4.015, 4.245], [-6.033, 12.048, 5.66], [-10.043, 12.046, 5.682], [-2.009, 8.019, 5.656], [-6.031, 8.012, 5.652], [2.011, 4.017, 5.674], [-2.003, 4.027, 5.662], [-6.075, 10.022, 7.039], [-2.026, 10.019, 7.061], [-2.006, 6.029, 7.082], [-1.985, 2.025, 7.069], [-10.041, 14.06, 7.103], [-6.053, 14.043, 7.092], [-4.07, 10.006, 8.421], [0.022, 6.071, 8.474], [-4.034, 6.018, 8.474], [-8.052, 9.992, 8.489], [-0.01, 2.072, 8.525], [-8.046, 14.027, 8.535], [-4.087, 8.038, 9.872], [-3.988, 4.041, 9.933], [-4.103, 11.965, 9.874], [-0.028, 0.03, 9.902], [0.042, 4.121, 9.942], [-8.077, 11.972, 9.947], [-2.068, 7.984, 11.318], [-6.102, 7.676, 11.315], [-1.978, 4.318, 11.41], [2.032, 4.15, 11.4], [-10.092, 12.023, 11.364], [-6.058, 11.846, 11.349], [-9.959, 14.118, 13.053], [-6.491, 13.882, 13.016], [-1.212, 2.333, 13.022], [-5.788, 5.868, 13.045], [-2.386, 6.117, 13.127], [-7.227, 9.184, 13.245], [-4.096, 8.42, 13.384], [-0.099, 7.694, 13.55], [-8.386, 11.691, 13.5], [0.496, 4.934, 13.498], [-5.165, 10.989, 13.57], [-8.157, 14.004, 15.234], [0.363, 2.37, 15.227], [-8.879, 9.476, 15.474], [-2.146, 8.145, 15.462], [-2.85, 2.669, 15.696], [-5.558, 8.991, 15.691], [-4.201, 6.183, 15.404], [2.443, 4.285, 15.414], [-3.362, 10.838, 15.524], [-1.154, 4.972, 15.563], [-10.228, 11.978, 15.475], [-6.834, 11.469, 15.677], [-8.604, 11.594, 17.804], [-5.137, 11.053, 17.886], [0.114, -0.037, 17.617], [-2.559, 6.051, 17.669], [0.869, 4.578, 17.714], [-5.77, 6.566, 17.722], [-6.528, 13.599, 17.813], [-7.232, 9.065, 17.884], [2.103, 2.058, 17.768], [-0.393, 7.828, 17.641], [-1.154, 2.71, 17.765], [-3.774, 8.532, 17.785], [-8.913, 9.164, 20.18], [-5.458, 8.638, 20.136], [-8.173, 13.733, 20.048], [-2.838, 3.477, 19.955], [0.445, 2.803, 20.066], [-2.047, 7.996, 20.0], [-6.918, 11.222, 20.102], [-3.43, 10.673, 20.055], [-10.322, 11.887, 20.083], [-0.825, 5.399, 19.808], [2.684, 4.568, 19.882], [-4.142, 6.045, 19.93]]}}, {"contact_face": "(100)", "contact_strains_percent": [-2.9, -2.9], "area_angstrom2": 80.6, "formula": "Al20As35Ga20In32Pd40", "electron_barrier_eV": 1.05, "hole_barrier_eV": 0.69, "interface_energy_J_per_m2": 0.99, "k_mesh": [4, 4, 1], "largest_force_eV_per_angstrom": 0.095, "relaxation_settled": true, "thickest_mixed_layer_angstrom": 0.6, "contact_atoms": 72, "contact_atoms_over_3.6_angstrom_from_the_semiconductors": 45, "structure_from_the_learned_potential": {"lattice_angstrom": [[4.015, 8.029, 0.0], [-8.029, 4.015, 0.0], [0.719, -3.024, 36.433]], "species": ["In", "In", "In", "In", "In", "In", "In", "In", "Pd", "Pd", "Pd", "Pd", "Pd", "Pd", "Pd", "Pd", "Ga", "Al", "Al", "Pd", "Al", "Al", "Al", "As", "As", "As", "As", "As", "Ga", "Ga", "Ga", "Ga", "Ga", "As", "As", "As", "As", "As", "Al", "Al", "Al", "Al", "Al", "As", "As", "As", "As", "As", "Ga", "Ga", "Ga", "Ga", "Ga", "As", "As", "As", "As", "As", "Al", "Al", "Al", "Al", "Al", "As", "As", "As", "As", "As", "Ga", "Ga", "Ga", "Ga", "Ga", "As", "As", "As", "As", "As", "Al", "Al", "Al", "Al", "Al", "As", "As", "As", "As", "As", "Ga", "Ga", "Ga", "Ga", "Pd", "Pd", "Pd", "Pd", "Pd", "Pd", "Pd", "In", "In", "In", "In", "In", "In", "In", "In", "Pd", "Pd", "Pd", "Pd", "Pd", "Pd", "Pd", "Pd", "In", "In", "In", "In", "In", "In", "In", "In", "Pd", "Pd", "Pd", "Pd", "Pd", "Pd", "Pd", "Pd", "In", "In", "In", "In", "In", "In", "In", "In", "Pd", "Pd", "Pd", "Pd", "Pd", "Pd", "Pd", "Pd"], "cartesian_positions_angstrom": [[-1.506, 5.122, -13.517], [-2.788, 8.088, -13.75], [-5.787, 6.944, -13.407], [1.347, 5.929, -13.42], [0.189, 8.928, -13.387], [-0.681, 2.017, -13.312], [-3.738, 11.01, -13.204], [-4.753, 3.894, -13.04], [-3.463, 6.188, -11.99], [-2.327, 3.393, -11.648], [2.134, 7.98, -11.692], [-0.388, 6.68, -11.35], [-4.699, 8.761, -11.598], [0.574, 3.977, -11.438], [-7.319, 4.928, -11.144], [-0.36, 9.56, -10.851], [-2.351, 8.132, -10.868], [-2.585, 10.714, -10.309], [-5.652, 6.6, -10.266], [-4.642, 4.25, -10.296], [-2.044, 5.283, -10.032], [1.849, 6.064, -10.067], [-1.807, 1.74, -9.914], [0.256, 1.985, -8.62], [-3.903, 6.061, -8.503], [-4.17, 10.121, -8.525], [-0.093, 5.971, -8.567], [-3.873, 2.019, -8.481], [-0.058, 8.007, -7.12], [-0.0, 0.058, -7.078], [-4.026, 4.041, -7.066], [0.016, 3.963, -7.132], [-4.004, 8.126, -7.086], [-6.028, 4.009, -5.655], [2.008, 4.014, -5.68], [1.977, 8.036, -5.686], [-1.983, 4.009, -5.674], [-2.018, 8.034, -5.661], [-2.007, 10.037, -4.256], [-6.022, 6.022, -4.256], [2.007, 6.022, -4.256], [-2.007, 2.007, -4.256], [-2.007, 6.022, -4.256], [0.0, 10.037, -2.844], [-4.015, 6.022, -2.844], [-4.015, 10.037, -2.844], [0.0, 2.007, -2.844], [0.0, 6.022, -2.844], [-4.015, 4.015, -1.422], [-4.015, 8.029, -1.422], [0.0, 0.0, -1.422], [0.0, 4.015, -1.422], [0.0, 8.029, -1.422], [-6.022, 4.015, 0.0], [2.007, 4.015, 0.0], [2.007, 8.029, 0.0], [-2.007, 4.015, 0.0], [-2.007, 8.029, 0.0], [-2.007, 10.037, 1.411], [-6.022, 6.022, 1.411], [2.007, 6.022, 1.411], [-2.007, 2.007, 1.411], [-2.007, 6.022, 1.411], [0.0, 10.037, 2.822], [-4.015, 6.022, 2.822], [-4.015, 10.037, 2.822], [0.0, 2.007, 2.822], [0.0, 6.022, 2.822], [-4.015, 4.015, 4.245], [-4.015, 8.029, 4.245], [0.0, 0.0, 4.245], [0.0, 4.015, 4.245], [0.0, 8.029, 4.245], [-6.027, 4.076, 5.676], [1.978, 4.009, 5.645], [2.007, 8.018, 5.746], [-1.983, 4.01, 5.646], [-1.996, 7.968, 5.673], [-2.002, 10.037, 6.953], [-1.937, 5.953, 7.122], [-6.116, 6.091, 7.13], [-1.863, 2.065, 7.109], [1.867, 5.942, 7.12], [-4.023, 9.895, 8.339], [-4.029, 6.038, 8.445], [-3.983, 2.122, 8.363], [-0.078, 5.771, 8.732], [0.047, 2.207, 8.741], [0.573, 8.061, 9.462], [3.45, 7.932, 9.48], [-4.862, 4.021, 9.753], [-3.252, 8.071, 9.809], [-0.112, 3.984, 10.654], [-1.178, 7.112, 10.986], [-6.859, 4.894, 11.0], [-1.999, 10.001, 11.012], [-3.03, 2.859, 11.058], [-4.004, 6.021, 11.064], [1.993, 8.076, 11.442], [-6.052, 7.128, 12.463], [0.95, 5.874, 12.503], [-1.98, 4.925, 12.55], [-0.89, 2.113, 12.648], [-3.979, 10.955, 12.674], [-0.098, 9.018, 12.775], [-3.076, 8.053, 12.77], [-4.984, 3.954, 12.773], [-4.022, 5.997, 14.316], [-2.956, 2.994, 14.474], [0.015, 4.014, 14.495], [-6.984, 5.09, 14.316], [-2.029, 10.023, 14.52], [-1.026, 6.893, 14.307], [2.015, 8.01, 14.356], [-5.099, 9.004, 14.398], [-3.024, 7.954, 16.123], [-2.033, 5.022, 16.131], [0.97, 6.029, 16.118], [-6.014, 6.984, 16.141], [-5.028, 4.039, 16.14], [-0.006, 8.962, 16.098], [-0.956, 1.976, 16.122], [-4.021, 11.067, 16.085], [-4.023, 6.0, 17.938], [-3.01, 2.949, 17.769], [-0.027, 4.029, 17.887], [-7.03, 4.957, 17.952], [-2.021, 9.993, 17.767], [-1.017, 7.016, 17.934], [2.028, 8.017, 17.79], [-5.01, 9.06, 17.758], [-3.028, 8.052, 19.599], [-2.045, 4.971, 19.556], [1.049, 6.074, 19.589], [-6.035, 7.059, 19.512], [-4.991, 3.891, 19.577], [0.016, 9.01, 19.57], [-1.053, 1.957, 19.592], [-4.028, 10.974, 19.615], [-4.123, 6.029, 21.152], [-3.088, 2.791, 21.431], [0.034, 4.055, 21.122], [-6.975, 4.948, 21.179], [-1.999, 9.918, 21.417], [-0.97, 7.148, 21.364], [2.017, 7.997, 21.482], [-4.999, 9.039, 21.427]]}, "structure_relaxed_in_r2scan": {"lattice_angstrom": [[4.015, 8.029, 0.0], [-8.029, 4.015, 0.0], [0.762, -2.974, 36.37]], "species": ["In", "In", "In", "In", "In", "In", "In", "In", "Pd", "Pd", "Pd", "Pd", "Pd", "Pd", "Pd", "Pd", "Ga", "Al", "Al", "Pd", "Al", "Al", "Al", "As", "As", "As", "As", "As", "Ga", "Ga", "Ga", "Ga", "Ga", "As", "As", "As", "As", "As", "Al", "Al", "Al", "Al", "Al", "As", "As", "As", "As", "As", "Ga", "Ga", "Ga", "Ga", "Ga", "As", "As", "As", "As", "As", "Al", "Al", "Al", "Al", "Al", "As", "As", "As", "As", "As", "Ga", "Ga", "Ga", "Ga", "Ga", "As", "As", "As", "As", "As", "Al", "Al", "Al", "Al", "Al", "As", "As", "As", "As", "As", "Ga", "Ga", "Ga", "Ga", "Pd", "Pd", "Pd", "Pd", "Pd", "Pd", "Pd", "In", "In", "In", "In", "In", "In", "In", "In", "Pd", "Pd", "Pd", "Pd", "Pd", "Pd", "Pd", "Pd", "In", "In", "In", "In", "In", "In", "In", "In", "Pd", "Pd", "Pd", "Pd", "Pd", "Pd", "Pd", "Pd", "In", "In", "In", "In", "In", "In", "In", "In", "Pd", "Pd", "Pd", "Pd", "Pd", "Pd", "Pd", "Pd"], "cartesian_positions_angstrom": [[-1.529, 5.124, -13.512], [-2.832, 8.012, -13.733], [-5.829, 6.87, -13.344], [1.332, 5.906, -13.396], [0.17, 8.896, -13.357], [-0.739, 1.982, -13.328], [-3.799, 10.91, -13.241], [-4.808, 3.858, -12.99], [-3.491, 6.126, -11.952], [-2.329, 3.398, -11.656], [2.155, 7.995, -11.667], [-0.393, 6.688, -11.395], [-4.725, 8.719, -11.593], [0.531, 3.961, -11.434], [-7.155, 4.858, -11.429], [-0.353, 9.519, -10.811], [-2.379, 8.101, -10.837], [-2.588, 10.688, -10.359], [-5.748, 6.557, -10.183], [-4.632, 4.204, -10.211], [-1.988, 5.268, -10.019], [1.832, 6.052, -10.075], [-1.774, 1.781, -9.914], [0.25, 2.047, -8.582], [-3.881, 6.077, -8.529], [-4.172, 10.149, -8.549], [-0.08, 5.96, -8.533], [-3.792, 2.03, -8.45], [-0.058, 8.014, -7.128], [0.004, 0.074, -7.091], [-4.022, 4.058, -7.072], [0.014, 3.978, -7.088], [-4.005, 8.151, -7.107], [-6.027, 4.012, -5.663], [2.026, 4.017, -5.674], [1.981, 8.04, -5.689], [-1.993, 4.019, -5.658], [-2.023, 8.038, -5.671], [-2.007, 10.037, -4.256], [-6.022, 6.022, -4.256], [2.007, 6.022, -4.256], [-2.007, 2.007, -4.256], [-2.007, 6.022, -4.256], [0.0, 10.037, -2.844], [-4.015, 6.022, -2.844], [-4.015, 10.037, -2.844], [0.0, 2.007, -2.844], [0.0, 6.022, -2.844], [-4.015, 4.015, -1.422], [-4.015, 8.029, -1.422], [0.0, 0.0, -1.422], [0.0, 4.015, -1.422], [0.0, 8.029, -1.422], [-6.022, 4.015, 0.0], [2.007, 4.015, 0.0], [2.007, 8.029, 0.0], [-2.007, 4.015, 0.0], [-2.007, 8.029, 0.0], [-2.007, 10.037, 1.411], [-6.022, 6.022, 1.411], [2.007, 6.022, 1.411], [-2.007, 2.007, 1.411], [-2.007, 6.022, 1.411], [0.0, 10.037, 2.822], [-4.015, 6.022, 2.822], [-4.015, 10.037, 2.822], [0.0, 2.007, 2.822], [0.0, 6.022, 2.822], [-4.015, 4.015, 4.245], [-4.015, 8.029, 4.245], [0.0, 0.0, 4.245], [0.0, 4.015, 4.245], [0.0, 8.029, 4.245], [-6.034, 4.081, 5.668], [1.978, 4.007, 5.64], [2.008, 8.019, 5.73], [-1.984, 4.02, 5.644], [-2.001, 7.956, 5.662], [-2.03, 10.03, 6.93], [-1.94, 5.954, 7.146], [-6.122, 6.092, 7.139], [-1.875, 2.065, 7.1], [1.873, 5.941, 7.122], [-4.025, 9.895, 8.342], [-4.041, 6.04, 8.439], [-4.015, 2.111, 8.295], [-0.057, 5.804, 8.735], [0.022, 2.194, 8.726], [0.519, 8.124, 9.502], [3.49, 7.912, 9.536], [-4.778, 3.989, 9.74], [-3.276, 8.076, 9.825], [-0.105, 3.983, 10.647], [-1.2, 7.095, 11.007], [-6.803, 4.92, 11.001], [-1.962, 10.005, 11.058], [-3.038, 2.876, 11.204], [-3.972, 5.988, 11.112], [1.97, 8.086, 11.449], [-6.03, 7.132, 12.473], [0.952, 5.874, 12.522], [-1.951, 4.939, 12.596], [-0.85, 2.102, 12.655], [-3.968, 10.986, 12.663], [-0.103, 8.983, 12.82], [-3.068, 8.052, 12.784], [-4.991, 3.972, 12.811], [-4.012, 6.005, 14.413], [-2.927, 2.981, 14.464], [0.021, 4.01, 14.51], [-6.984, 5.082, 14.382], [-2.043, 10.027, 14.506], [-1.025, 6.891, 14.383], [2.036, 8.014, 14.39], [-5.11, 9.023, 14.349], [-3.026, 7.979, 16.123], [-2.018, 4.998, 16.145], [0.999, 6.016, 16.132], [-6.013, 7.014, 16.141], [-5.019, 4.024, 16.136], [-0.0, 8.967, 16.097], [-0.947, 1.982, 16.144], [-4.024, 11.048, 16.09], [-4.041, 6.018, 17.863], [-3.017, 2.932, 17.78], [-0.015, 4.034, 17.886], [-7.02, 4.968, 17.941], [-2.018, 9.999, 17.742], [-1.017, 7.006, 17.884], [2.041, 8.009, 17.769], [-4.988, 9.055, 17.845], [-3.0, 8.028, 19.584], [-2.053, 4.982, 19.518], [1.043, 6.111, 19.57], [-6.032, 7.048, 19.506], [-4.996, 3.883, 19.546], [0.004, 8.991, 19.529], [-1.05, 1.964, 19.572], [-4.015, 10.994, 19.602], [-4.128, 5.98, 21.132], [-3.122, 2.792, 21.365], [0.042, 4.095, 21.072], [-6.97, 4.948, 21.175], [-2.012, 9.902, 21.394], [-0.957, 7.142, 21.373], [2.0, 8.052, 21.469], [-5.001, 9.057, 21.341]]}}, {"contact_face": "(110)", "contact_strains_percent": [6.4, 0.3], "area_angstrom2": 96.7, "formula": "Al24As48Ga30In36Pd37", "electron_barrier_eV": 0.92, "hole_barrier_eV": 0.81, "interface_energy_J_per_m2": 0.87, "rough_electron_barriers_at_the_semiconductors_upper_and_lower_faces_from_the_field_in_its_middle_eV": [0.85, 1.0], "depth_of_the_deepest_atom_whose_bonding_differs_from_the_bulks_angstrom": 4.1, "k_mesh": [4, 2, 1], "largest_force_eV_per_angstrom": 0.06, "relaxation_settled": true, "thickest_mixed_layer_angstrom": 0.0, "contact_atoms": 73, "contact_atoms_over_3.6_angstrom_from_the_semiconductors": 49, "structure_from_the_learned_potential": {"lattice_angstrom": [[8.029, 0.0, 0.0], [0.0, 12.044, 0.0], [-0.082, 2.554, 38.302]], "species": ["In", "In", "In", "In", "In", "In", "Pd", "Pd", "Pd", "Pd", "Pd", "Pd", "Pd", "Pd", "Pd", "Pd", "In", "In", "In", "Pd", "In", "Pd", "In", "In", "Ga", "Ga", "Ga", "Ga", "Ga", "Ga", "As", "As", "As", "As", "As", "As", "Al", "Al", "Al", "Al", "Al", "Al", "As", "As", "As", "As", "As", "As", "Ga", "Ga", "Ga", "Ga", "Ga", "Ga", "As", "As", "As", "As", "As", "As", "Al", "Al", "Al", "Al", "Al", "Al", "As", "As", "As", "As", "As", "As", "Ga", "Ga", "Ga", "Ga", "Ga", "Ga", "As", "As", "As", "As", "As", "As", "Al", "Al", "Al", "Al", "Al", "Al", "As", "As", "As", "As", "As", "As", "Ga", "Ga", "Ga", "Ga", "Ga", "Ga", "As", "As", "As", "As", "As", "As", "Al", "Al", "Al", "Al", "Al", "Al", "As", "As", "As", "As", "As", "As", "Ga", "Ga", "Ga", "Ga", "Ga", "Ga", "Pd", "Pd", "In", "In", "Pd", "In", "In", "In", "Pd", "Pd", "In", "Pd", "Pd", "Pd", "Pd", "Pd", "Pd", "Pd", "Pd", "In", "In", "In", "In", "In", "In", "Pd", "Pd", "Pd", "Pd", "Pd", "Pd", "In", "In", "In", "In", "In", "In", "Pd", "Pd", "Pd", "Pd", "Pd", "Pd", "In", "In", "In", "In", "In", "In"], "cartesian_positions_angstrom": [[7.333, 5.561, -17.467], [4.538, 7.536, -17.405], [1.928, 9.397, -17.238], [7.619, 11.382, -17.12], [4.9, 1.149, -17.122], [2.282, 3.381, -16.89], [7.611, 2.148, -17.113], [4.559, 10.365, -17.325], [7.28, 8.554, -17.236], [4.646, 4.783, -17.385], [2.0, 6.177, -17.135], [2.226, 0.619, -17.03], [5.959, 6.492, -15.323], [3.321, 8.393, -15.095], [0.387, 4.514, -15.155], [6.416, 0.287, -14.901], [5.831, 9.48, -15.016], [5.904, 3.465, -15.262], [0.605, 7.235, -14.988], [0.417, 9.989, -14.718], [3.059, 11.147, -14.868], [3.722, 1.823, -14.695], [0.847, 1.754, -14.641], [3.359, 5.563, -14.725], [8.076, 11.718, -12.91], [4.021, 8.056, -12.803], [3.885, 3.582, -12.874], [0.018, 4.061, -12.803], [0.096, 8.647, -12.648], [4.023, 0.522, -12.645], [5.965, 3.989, -11.466], [6.054, 8.063, -11.404], [6.08, 12.057, -11.396], [1.991, -0.009, -11.319], [2.06, 8.043, -11.29], [1.98, 3.978, -11.317], [6.024, 6.001, -10.006], [6.06, 2.03, -9.959], [5.988, 10.06, -9.933], [2.012, 6.002, -9.916], [2.058, 10.058, -9.876], [1.948, 1.988, -9.887], [4.023, 2.003, -8.559], [4.039, 6.028, -8.548], [8.022, 10.046, -8.543], [8.011, 6.014, -8.551], [4.038, 10.053, -8.471], [8.002, 2.013, -8.477], [4.026, 4.011, -7.117], [8.022, 8.032, -7.116], [4.026, 8.021, -7.085], [4.025, 0.03, -7.078], [8.025, 4.03, -7.078], [8.02, 12.035, -7.082], [6.024, 0.002, -5.654], [6.016, 4.017, -5.666], [6.032, 8.027, -5.667], [2.007, 0.003, -5.669], [2.019, 4.018, -5.678], [2.002, 8.026, -5.682], [6.022, 10.037, -4.256], [6.022, 2.007, -4.256], [6.022, 6.022, -4.256], [2.007, 10.037, -4.256], [2.007, 2.007, -4.256], [2.007, 6.022, -4.256], [0.0, 10.037, -2.844], [0.0, 2.007, -2.844], [0.0, 6.022, -2.844], [4.015, 10.037, -2.844], [4.015, 2.007, -2.844], [4.015, 6.022, -2.844], [0.0, 0.0, -1.422], [8.029, 4.015, -1.422], [8.029, 8.029, -1.422], [4.015, 12.044, -1.422], [4.015, 4.015, -1.422], [4.015, 8.029, -1.422], [6.022, 0.0, 0.0], [6.022, 4.015, 0.0], [6.022, 8.029, 0.0], [2.007, 0.0, 0.0], [2.007, 4.015, 0.0], [2.007, 8.029, 0.0], [6.022, 10.037, 1.411], [6.022, 2.007, 1.411], [6.022, 6.022, 1.411], [2.007, 10.037, 1.411], [2.007, 2.007, 1.411], [2.007, 6.022, 1.411], [0.0, 10.037, 2.822], [0.0, 2.007, 2.822], [0.0, 6.022, 2.822], [4.015, 10.037, 2.822], [4.015, 2.007, 2.822], [4.015, 6.022, 2.822], [0.0, 0.0, 4.245], [8.029, 4.015, 4.245], [8.029, 8.029, 4.245], [4.015, 12.044, 4.245], [4.015, 4.015, 4.245], [4.015, 8.029, 4.245], [6.022, -0.01, 5.691], [6.028, 4.059, 5.715], [6.013, 7.99, 5.718], [2.011, -0.019, 5.641], [2.004, 3.994, 5.659], [2.011, 8.055, 5.658], [1.991, 6.03, 6.991], [2.002, 1.965, 7.031], [2.04, 10.056, 7.073], [6.062, 2.027, 7.06], [5.972, 10.008, 7.089], [6.004, 6.028, 7.232], [4.023, 1.957, 8.415], [-0.001, 10.027, 8.424], [8.06, 2.005, 8.511], [3.868, 5.979, 8.584], [3.998, 9.992, 8.588], [0.106, 6.01, 8.598], [3.355, 3.847, 9.778], [0.604, 8.13, 9.838], [0.135, 11.987, 9.858], [3.923, 0.033, 9.919], [3.655, 7.993, 10.106], [0.532, 3.956, 10.006], [6.01, 6.224, 10.101], [2.13, 3.406, 11.942], [1.966, 12.076, 11.924], [7.211, 7.722, 12.142], [1.908, 8.679, 11.926], [4.961, 9.936, 12.283], [4.808, 4.365, 12.029], [6.989, 2.095, 11.976], [4.515, 7.242, 12.336], [7.33, 11.47, 12.15], [1.984, 6.051, 12.287], [4.64, 0.56, 12.238], [7.508, 4.782, 12.128], [3.041, 10.76, 14.079], [0.706, 1.36, 14.039], [6.022, 8.667, 14.623], [0.586, 6.992, 14.528], [3.432, 4.97, 14.431], [5.955, 3.054, 14.408], [3.374, 2.087, 14.143], [0.459, 9.897, 14.129], [6.041, 5.907, 14.468], [3.252, 7.979, 14.589], [0.685, 4.06, 14.423], [6.098, 12.138, 14.506], [4.783, 6.815, 16.797], [4.629, 1.224, 16.579], [1.873, 9.383, 16.501], [7.41, 5.029, 16.785], [2.048, 2.891, 16.5], [7.26, 10.704, 16.568], [7.446, 7.889, 16.883], [7.384, 2.04, 16.556], [4.546, 10.193, 16.429], [2.053, 5.902, 16.691], [4.699, 4.003, 16.758], [1.871, 12.126, 16.286], [3.406, 5.142, 19.038], [3.203, 11.278, 18.603], [0.77, 6.62, 19.085], [6.155, 2.833, 18.922], [0.613, 0.835, 18.71], [5.78, 9.194, 18.692], [6.06, 5.852, 19.085], [5.959, 12.046, 18.731], [3.167, 8.1, 18.676], [0.786, 3.843, 18.902], [3.261, 2.051, 18.86], [0.638, 10.041, 18.884]]}, "structure_relaxed_in_r2scan": {"lattice_angstrom": [[8.029, 0.0, 0.0], [0.0, 12.044, 0.0], [-0.112, 2.544, 38.311]], "species": ["In", "In", "In", "In", "In", "In", "Pd", "Pd", "Pd", "Pd", "Pd", "Pd", "Pd", "Pd", "Pd", "Pd", "In", "In", "In", "Pd", "In", "Pd", "In", "In", "Ga", "Ga", "Ga", "Ga", "Ga", "Ga", "As", "As", "As", "As", "As", "As", "Al", "Al", "Al", "Al", "Al", "Al", "As", "As", "As", "As", "As", "As", "Ga", "Ga", "Ga", "Ga", "Ga", "Ga", "As", "As", "As", "As", "As", "As", "Al", "Al", "Al", "Al", "Al", "Al", "As", "As", "As", "As", "As", "As", "Ga", "Ga", "Ga", "Ga", "Ga", "Ga", "As", "As", "As", "As", "As", "As", "Al", "Al", "Al", "Al", "Al", "Al", "As", "As", "As", "As", "As", "As", "Ga", "Ga", "Ga", "Ga", "Ga", "Ga", "As", "As", "As", "As", "As", "As", "Al", "Al", "Al", "Al", "Al", "Al", "As", "As", "As", "As", "As", "As", "Ga", "Ga", "Ga", "Ga", "Ga", "Ga", "Pd", "Pd", "In", "In", "Pd", "In", "In", "In", "Pd", "Pd", "In", "Pd", "Pd", "Pd", "Pd", "Pd", "Pd", "Pd", "Pd", "In", "In", "In", "In", "In", "In", "Pd", "Pd", "Pd", "Pd", "Pd", "Pd", "In", "In", "In", "In", "In", "In", "Pd", "Pd", "Pd", "Pd", "Pd", "Pd", "In", "In", "In", "In", "In", "In"], "cartesian_positions_angstrom": [[7.356, 5.557, -17.487], [4.527, 7.538, -17.408], [1.932, 9.381, -17.227], [7.645, 11.386, -17.136], [4.897, 1.128, -17.09], [2.315, 3.38, -16.848], [7.597, 2.152, -17.136], [4.555, 10.35, -17.365], [7.28, 8.553, -17.241], [4.677, 4.788, -17.422], [2.021, 6.145, -17.174], [2.208, 0.638, -17.092], [5.974, 6.502, -15.378], [3.341, 8.414, -15.099], [0.379, 4.496, -15.172], [6.491, 0.359, -14.944], [5.811, 9.534, -15.016], [5.885, 3.49, -15.261], [0.619, 7.229, -15.006], [0.387, 9.993, -14.736], [3.02, 11.144, -14.889], [3.739, 1.815, -14.68], [0.9, 1.752, -14.619], [3.363, 5.616, -14.728], [8.063, 11.743, -12.901], [4.006, 8.099, -12.79], [3.882, 3.638, -12.908], [0.024, 4.036, -12.804], [0.082, 8.642, -12.67], [4.025, 0.41, -12.681], [5.963, 3.989, -11.461], [6.045, 8.064, -11.384], [6.075, 12.05, -11.374], [1.98, -0.019, -11.312], [2.043, 8.047, -11.277], [1.988, 3.976, -11.312], [6.03, 5.996, -10.004], [6.054, 2.023, -9.961], [5.984, 10.059, -9.926], [2.012, 6.0, -9.914], [2.046, 10.056, -9.865], [1.954, 1.977, -9.889], [4.022, 2.001, -8.544], [4.042, 6.022, -8.538], [8.016, 10.038, -8.523], [8.013, 6.011, -8.533], [4.032, 10.048, -8.457], [8.0, 2.014, -8.471], [4.023, 4.007, -7.118], [8.021, 8.028, -7.111], [4.024, 8.015, -7.084], [4.022, 0.026, -7.079], [8.023, 4.025, -7.077], [8.017, 12.034, -7.085], [6.022, 0.001, -5.654], [6.013, 4.017, -5.665], [6.029, 8.024, -5.665], [2.004, 0.002, -5.669], [2.017, 4.018, -5.677], [2.002, 8.024, -5.678], [6.022, 10.037, -4.256], [6.022, 2.007, -4.256], [6.022, 6.022, -4.256], [2.007, 10.037, -4.256], [2.007, 2.007, -4.256], [2.007, 6.022, -4.256], [0.0, 10.037, -2.844], [0.0, 2.007, -2.844], [0.0, 6.022, -2.844], [4.015, 10.037, -2.844], [4.015, 2.007, -2.844], [4.015, 6.022, -2.844], [0.0, 0.0, -1.422], [8.029, 4.015, -1.422], [8.029, 8.029, -1.422], [4.015, 12.044, -1.422], [4.015, 4.015, -1.422], [4.015, 8.029, -1.422], [6.022, 0.0, 0.0], [6.022, 4.015, 0.0], [6.022, 8.029, 0.0], [2.007, 0.0, 0.0], [2.007, 4.015, 0.0], [2.007, 8.029, 0.0], [6.022, 10.037, 1.411], [6.022, 2.007, 1.411], [6.022, 6.022, 1.411], [2.007, 10.037, 1.411], [2.007, 2.007, 1.411], [2.007, 6.022, 1.411], [0.0, 10.037, 2.822], [0.0, 2.007, 2.822], [0.0, 6.022, 2.822], [4.015, 10.037, 2.822], [4.015, 2.007, 2.822], [4.015, 6.022, 2.822], [0.0, 0.0, 4.245], [8.029, 4.015, 4.245], [8.029, 8.029, 4.245], [4.015, 12.044, 4.245], [4.015, 4.015, 4.245], [4.015, 8.029, 4.245], [6.022, -0.011, 5.679], [6.027, 4.062, 5.703], [6.015, 7.983, 5.708], [2.012, -0.019, 5.631], [2.006, 4.001, 5.643], [2.01, 8.058, 5.644], [1.986, 6.036, 6.988], [1.998, 1.973, 7.023], [2.054, 10.053, 7.073], [6.055, 2.028, 7.057], [5.983, 10.004, 7.086], [6.0, 6.022, 7.242], [4.012, 1.972, 8.393], [0.015, 10.02, 8.413], [8.058, 2.004, 8.493], [3.863, 5.988, 8.573], [4.014, 9.995, 8.581], [0.106, 5.988, 8.584], [3.4, 3.866, 9.803], [0.532, 8.098, 9.846], [0.125, 11.989, 9.865], [3.901, 0.051, 9.913], [3.66, 7.99, 10.086], [0.513, 3.957, 9.998], [5.99, 6.262, 10.096], [2.078, 3.428, 11.956], [1.986, 12.137, 11.944], [7.21, 7.728, 12.151], [1.903, 8.656, 11.904], [4.975, 9.942, 12.306], [4.8, 4.362, 12.018], [7.01, 2.113, 11.973], [4.528, 7.271, 12.342], [7.364, 11.508, 12.17], [1.975, 6.058, 12.309], [4.683, 0.546, 12.224], [7.465, 4.786, 12.138], [3.076, 10.803, 14.116], [0.689, 1.371, 14.11], [6.04, 8.678, 14.654], [0.602, 7.03, 14.546], [3.4, 4.946, 14.426], [5.956, 3.057, 14.412], [3.373, 2.072, 14.101], [0.491, 9.911, 14.095], [6.029, 5.915, 14.445], [3.262, 7.988, 14.59], [0.655, 4.085, 14.429], [6.1, 12.136, 14.521], [4.735, 6.767, 16.787], [4.626, 1.241, 16.557], [1.882, 9.374, 16.504], [7.383, 5.062, 16.776], [2.044, 2.874, 16.461], [7.282, 10.696, 16.553], [7.432, 7.89, 16.912], [7.38, 2.044, 16.581], [4.548, 10.196, 16.44], [2.041, 5.896, 16.7], [4.684, 3.991, 16.75], [1.867, 12.124, 16.302], [3.386, 5.083, 19.072], [3.211, 11.285, 18.61], [0.755, 6.588, 19.095], [6.083, 2.814, 18.942], [0.598, 0.813, 18.747], [5.806, 9.239, 18.714], [6.038, 5.83, 19.088], [5.951, 12.05, 18.72], [3.166, 8.095, 18.666], [0.745, 3.822, 18.876], [3.231, 2.049, 18.85], [0.643, 10.03, 18.9]]}}], "notes_on_the_results": {"notes": ["in cell 2 the two interfaces together are rich in the semiconductor's anions, as the search could choose among a face's endings and add atoms; a real contact with fewer to draw on could have another barrier", "the search could add or remove atoms at the chemical potentials given, as if from a reservoir, and the interface energy includes what that gained; had the two crystals been their only source, with pure elements left over or the alloy's proportions shifted, the same cells would give 1.30 J/m², or less if those elements reacted in turn", "along (001) this ordered alloy is a stack of pure planes, and the search tried only three of each face's four endings, so which parent compound's layer meets the contact, and a surplus of up to a plane, may come from that limit or from only a slight preference"]}, "run_times": ["structure search with the learned potential PET-MAD, 4 runs (147 to 175 atoms): 734 to 801 s each on 16 vCPUs (AMD EPYC).", "r²SCAN relaxation in our DFT code, 4 runs (147 to 175 atoms): 284 to 515 s each on 16 vCPUs (AMD EPYC, Intel Xeon).", "r²SCAN single point in our DFT code (154 atoms): 694 s on 16 vCPUs (AMD EPYC).", "r²SCAN single point in our DFT code, 3 runs (147 to 175 atoms): 120 to 503 s each on 60 vCPUs (AMD EPYC, Intel Xeon)."]}